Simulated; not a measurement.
{"formula": "Na2CeMgS4", "space_group": "P2/m", "property": "refractive index and optical absorption", "method": {"name": "r²SCAN by independent particles, moved to HSE06's gap, without excitons, local fields, phonons or spin–orbit coupling", "program": "dft", "known_error": "In our tests on 54 crystals with direct gaps over 1.2 eV, it missed the refractive index measured below the gap by 3% on average, while Abbe numbers were about a quarter too high, and absorption near the edge was often only half the measured."}, "notes": ["r²SCAN misplaces the f levels of Ce, so the transitions from or to them are unreliable.", "The onsets share the error of HSE06's gap. In our three tests on gaps that end in an empty f level, HSE06 without spin–orbit coupling lay 0 to 1.1 eV above the measured optical gap.", "Coordinates of k are in the reciprocal axes of the conventional cell.", "The remaining notes are on the crystal's structure and ground state.", "r²SCAN leaves the 4f electron of trivalent Ce at the Fermi level, which can make an insulator a metal. A partly filled 4f shell has several states in r²SCAN, and a calculation can end in one that is up to 0.1 eV per atom above the lowest.", "The gap in r²SCAN is typically 20 to 30% too narrow, by our tests."], "caution": "Some of these results are doubtful; see the notes after them.", "structure": {"cell": {"a": 6.656, "b": 3.979, "c": 6.967, "beta": 108.8}, "sites": [["Na", "1a", 0, 0, 0], ["Na", "1e", 0.5, 0.5, 0], ["Ce", "1f", 0, 0.5, 0.5], ["Mg", "1g", 0.5, 0, 0.5], ["S", "2m", 0.2481, 0, 0.7288], ["S", "2n", 0.2648, 0.5, 0.2809]], "relaxed_in": "r²SCAN", "starting_structure": "a calculated one from the Alexandria database"}, "values": {"refractive_index_at_long_wavelengths": 2.32, "electronic_permittivity": 5.37, "refractive_index_at_589_nm": 2.57, "refractive_index_at_589_nm_by_polarisation": {"at 32° from c": 2.36, "along b": 2.61, "at 13° from a": 2.72}, "birefringence_at_long_wavelengths": 0.234, "birefringence_at_589_nm": 0.357, "abbe_number": null, "onset_of_direct_absorption_at_1_per_μm_eV": 2.42, "onset_above_band_gap_eV": 0.13, "onset_of_direct_absorption_at_10_per_μm_eV": 2.59, "direct_absorption_at_589_nm_per_μm": 0, "efficiency_of_an_ideal_solar_cell_0.5_μm_thick_by_direct_absorption_percent": 13.7}, "ground_state": {"method": "r²SCAN", "program": "dft", "energy_above_hull_meV_per_atom": 25, "magnetic_order": "none"}, "notes_on_the_results": {"notes": ["Every transition is moved up by 0.96 eV, which makes the least direct gap 2.32 eV, as in HSE06. The band gap in HSE06 is 2.29 eV, and without phonons nothing is absorbed between the two.", "The transition across r²SCAN's least direct gap, at the zone-boundary point k = (0, 0.5, 0), is forbidden or nearly so: its Kane energy 2|p|²/m is under 0.01 eV. No transition at that point up to 3.0 eV higher has a mean Kane energy of 1 eV.", "Some polarisation reaches 1 per μm at 2.38 eV, and at 2.48 eV all of them do, a spread of 0.10 eV. The first polarisation lies at 53° from a and the last at 21° from c, 78° apart.", "Up to 9 eV, the mean ε₂, smoothed by 0.1 eV, has peaks of 5.0 at 3.1 eV, 3.8 at 5.6 eV, 3.8 at 6.3 eV and 7.9 at 8.5 eV.", "The mean index rises by 0.4674 from 656 to 486 nm, for an Abbe number of 3.4, which doesn't count, since the crystal absorbs at or near those wavelengths.", "Sunlight (AM1.5G) offers 9.1 mA/cm² above the band gap of 2.29 eV, of which a film 500 nm thick on a mirror, with no reflection at its front, absorbs 7.5. With only the radiative loss of a perfect absorber with that gap, a film's efficiency would be 13.7%.", "Spin–orbit coupling, which is left out, narrows the least direct gap by 0.13 eV, and may move the onsets by as much.", "The remaining notes are on the crystal's structure and ground state.", "Its Ce comes out tetravalent, with no moment, which is doubtful in a compound without N, O, F or Cl: in our tests Ce was trivalent in all 30 such compounds that had a gap and a measured structure, though most of their formulas ask for that. So the real crystal, if it exists, may have moments on Ce, and then a narrower gap or none, whatever the method's usual error."]}, "run_times": {"this_property": ["HSE06 single point with band energies (8 atoms, 96 k-points, bands at 8 k-points): 2.5 min on 16 vCPUs (Intel Xeon).", "r²SCAN single point with independent-particle optics (8 atoms, 96 k-points, 24-point k-mesh for the optics, 78 bands, k·p interpolation between the k-points): 54 s on 4 vCPUs (Intel Xeon).", "r²SCAN single point with independent-particle optics (8 atoms, 96 k-points, 1 k-point for the optics, 25 empty bands): 17 s on 4 vCPUs (Intel Xeon).", "Together these used 45 vCPU-minutes."]}}